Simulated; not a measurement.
{"series": "Core levels of the products of the adsorption of HCOOH on fluorinated crystalline oxides", "what_changes": "the oxide", "about": "These values are gathered from the members' own records, and the series may have further members that aren't given here. A pair of members is compared in the methods that have both. The methods disagree on it if two put it in opposite orders, each by more than any stated margin, and it's otherwise too close to tell if one is within that margin. Signs are counted likewise. A percentage is null where the mean size is within the margin. Agreement between methods doesn't show that they're right.", "quantities": [{"quantity": "O 1s binding energy from the clean face's vacuum level, in eV", "methods_and_checks": ["Plane-wave PAW DFT in VASP 6.6.1, as the difference of total energies with and without a core hole, corrected on a surface for the hole's periodic images. Each functional takes the same structure, which r²SCAN+rVV10 in our DFT code relaxed, mostly from a learned potential's proposal. Each element's binding energies are tied to one measured line, so the functionals' agreement on their size shows little, and it's their changes between members that test them. The runs have a frozen core, and on our test molecules r²SCAN's 2p shifts of Al, Si, P and S were on average 6 to 7% larger than all-electron PySCF's, by up to 0.6 eV, and some metals' were off by as large a share or more. A small shift whose initial- and final-state parts nearly cancel can be off by a larger one. A member with unlike atoms of an element gives the sort that its note names. Unless the quantity names an element, that atom can be of another element from one member to the next, as the one that binds comes first. Outside metals each face has its own zero, its vacuum level, so a change of binding energy between faces includes that of their potentials, and spectra wouldn't show it as it stands. Members can differ in their site and coverage, and their own records have the known errors."], "members": [{"member": "fluorinated wurtzite ZnO(10-10), with 11.9 F per nm²", "note": "1s of O in CHO2, bonded to C, and to 2 Zn of the surface; its sort is unchecked against measurements", "r²SCAN": 538.85, "HSE06": 538.9, "PBEsol": 538.77}, {"member": "fluorinated bixbyite Y₂O₃(111), with 3.1 bridging F per nm²", "note": "1s of O in CHO2, bonded to C, and to 2 Y of the surface; its sort is unchecked against measurements", "r²SCAN": 536.91, "HSE06": 536.87, "PBEsol": 536.95}, {"member": "fluorinated bixbyite In₂O₃(111), with 3.4 bridging F per nm²", "note": "1s of O in CHO2, bonded to C, and to In of the surface; its sort is unchecked against measurements", "r²SCAN": 537.64, "HSE06": 537.6, "PBEsol": 537.67}], "agreement": {"margin": 0.1, "all methods": {"on_each_member's_sign": {"agree": 3, "disagree": 0}, "on_each_pair's_order": {"agree": 3, "disagree": 0}}, "HSE06 against r²SCAN": {"on_each_member's_sign": {"agree": 3, "disagree": 0}, "on_each_pair's_order": {"agree": 3, "disagree": 0}, "mean_difference": -0.01, "mean_absolute_difference_as_percent_of_the_mean_size": 0.0, "mean_absolute_difference_in_changes_between_members_as_percent_of_their_mean_size": 4.6}, "PBEsol against r²SCAN": {"on_each_member's_sign": {"agree": 3, "disagree": 0}, "on_each_pair's_order": {"agree": 3, "disagree": 0}, "mean_difference": -0.00333, "mean_absolute_difference_as_percent_of_the_mean_size": 0.0, "mean_absolute_difference_in_changes_between_members_as_percent_of_their_mean_size": 6.2}}}, {"quantity": "shift from free HCOOH's O bonded to C, in eV", "methods_and_checks": ["Plane-wave PAW DFT in VASP 6.6.1, as the difference of total energies with and without a core hole, corrected on a surface for the hole's periodic images. Each functional takes the same structure, which r²SCAN+rVV10 in our DFT code relaxed, mostly from a learned potential's proposal. Each element's binding energies are tied to one measured line, so the functionals' agreement on their size shows little, and it's their changes between members that test them. The runs have a frozen core, and on our test molecules r²SCAN's 2p shifts of Al, Si, P and S were on average 6 to 7% larger than all-electron PySCF's, by up to 0.6 eV, and some metals' were off by as large a share or more. A small shift whose initial- and final-state parts nearly cancel can be off by a larger one. A member with unlike atoms of an element gives the sort that its note names. Unless the quantity names an element, that atom can be of another element from one member to the next, as the one that binds comes first. Outside metals each face has its own zero, its vacuum level, so a change of binding energy between faces includes that of their potentials, and spectra wouldn't show it as it stands. Members can differ in their site and coverage, and their own records have the known errors."], "members": [{"member": "fluorinated wurtzite ZnO(10-10), with 11.9 F per nm²", "note": "1s of O in CHO2, bonded to C, and to 2 Zn of the surface; counted from free HCOOH's O bonded to C; its sort is unchecked against measurements", "r²SCAN": -0.03, "HSE06": 0.03, "PBEsol": -0.19}, {"member": "fluorinated bixbyite Y₂O₃(111), with 3.1 bridging F per nm²", "note": "1s of O in CHO2, bonded to C, and to 2 Y of the surface; counted from free HCOOH's O bonded to C; its sort is unchecked against measurements", "r²SCAN": -1.97, "HSE06": -2.01, "PBEsol": -2.01}, {"member": "fluorinated bixbyite In₂O₃(111), with 3.4 bridging F per nm²", "note": "1s of O in CHO2, bonded to C, and to In of the surface; counted from free HCOOH's O bonded to C; its sort is unchecked against measurements", "r²SCAN": -1.24, "HSE06": -1.28, "PBEsol": -1.29}], "agreement": {"margin": 0.1, "all methods": {"on_each_member's_sign": {"agree": 2, "disagree": 0, "too_close_to_tell": 1}, "on_each_pair's_order": {"agree": 3, "disagree": 0}}, "HSE06 against r²SCAN": {"on_each_member's_sign": {"agree": 2, "disagree": 0, "too_close_to_tell": 1}, "on_each_pair's_order": {"agree": 3, "disagree": 0}, "mean_difference": -0.00667, "mean_absolute_difference_as_percent_of_the_mean_size": 4.3, "mean_absolute_difference_in_changes_between_members_as_percent_of_their_mean_size": 5.2}, "PBEsol against r²SCAN": {"on_each_member's_sign": {"agree": 2, "disagree": 0, "too_close_to_tell": 1}, "on_each_pair's_order": {"agree": 3, "disagree": 0}, "mean_difference": -0.0833, "mean_absolute_difference_as_percent_of_the_mean_size": 7.7, "mean_absolute_difference_in_changes_between_members_as_percent_of_their_mean_size": 6.2}}}, {"quantity": "C 1s binding energy from the clean face's vacuum level, in eV", "methods_and_checks": ["Plane-wave PAW DFT in VASP 6.6.1, as the difference of total energies with and without a core hole, corrected on a surface for the hole's periodic images. Each functional takes the same structure, which r²SCAN+rVV10 in our DFT code relaxed, mostly from a learned potential's proposal. Each element's binding energies are tied to one measured line, so the functionals' agreement on their size shows little, and it's their changes between members that test them. The runs have a frozen core, and on our test molecules r²SCAN's 2p shifts of Al, Si, P and S were on average 6 to 7% larger than all-electron PySCF's, by up to 0.6 eV, and some metals' were off by as large a share or more. A small shift whose initial- and final-state parts nearly cancel can be off by a larger one. A member with unlike atoms of an element gives the sort that its note names. Unless the quantity names an element, that atom can be of another element from one member to the next, as the one that binds comes first. Outside metals each face has its own zero, its vacuum level, so a change of binding energy between faces includes that of their potentials, and spectra wouldn't show it as it stands. Members can differ in their site and coverage, and their own records have the known errors."], "members": [{"member": "fluorinated wurtzite ZnO(10-10), with 11.9 F per nm²", "note": "1s of C in CHO2, bonded to H and 2 O; its own record has a doubt; its sort is unchecked against measurements. Its energy was slow to settle, probably as electrons drifted into a level that the hole pulls down, so every functional's value may include some or all of that transfer.", "HSE06": 295.6, "PBEsol": 294.89}, {"member": "fluorinated bixbyite Y₂O₃(111), with 3.1 bridging F per nm²", "note": "1s of C in CHO2, bonded to H and 2 O; its own record has a doubt; its sort is unchecked against measurements. Its energy was slow to settle, probably as electrons drifted into a level that the hole pulls down, so every functional's value may include some or all of that transfer.", "r²SCAN": 293.45, "HSE06": 293.83, "PBEsol": 293.31}, {"member": "fluorinated bixbyite In₂O₃(111), with 3.4 bridging F per nm²", "note": "1s of C in CHO2, bonded to H and 2 O; its own record has a doubt; its sort is unchecked against measurements. Its energy was slow to settle, probably as electrons drifted into a level that the hole pulls down, so every functional's value may include some or all of that transfer.", "r²SCAN": 294.29, "HSE06": 294.56, "PBEsol": 294.08}]}, {"quantity": "shift from free HCOOH's C bonded to H and 2 O, in eV", "methods_and_checks": ["Plane-wave PAW DFT in VASP 6.6.1, as the difference of total energies with and without a core hole, corrected on a surface for the hole's periodic images. Each functional takes the same structure, which r²SCAN+rVV10 in our DFT code relaxed, mostly from a learned potential's proposal. Each element's binding energies are tied to one measured line, so the functionals' agreement on their size shows little, and it's their changes between members that test them. The runs have a frozen core, and on our test molecules r²SCAN's 2p shifts of Al, Si, P and S were on average 6 to 7% larger than all-electron PySCF's, by up to 0.6 eV, and some metals' were off by as large a share or more. A small shift whose initial- and final-state parts nearly cancel can be off by a larger one. A member with unlike atoms of an element gives the sort that its note names. Unless the quantity names an element, that atom can be of another element from one member to the next, as the one that binds comes first. Outside metals each face has its own zero, its vacuum level, so a change of binding energy between faces includes that of their potentials, and spectra wouldn't show it as it stands. Members can differ in their site and coverage, and their own records have the known errors."], "members": [{"member": "fluorinated wurtzite ZnO(10-10), with 11.9 F per nm²", "note": "1s of C in CHO2, bonded to H and 2 O; counted from free HCOOH's C bonded to H and 2 O; its own record has a doubt; its sort is unchecked against measurements. Its energy was slow to settle, probably as electrons drifted into a level that the hole pulls down, so every functional's value may include some or all of that transfer.", "HSE06": -0.31, "PBEsol": -0.69}, {"member": "fluorinated bixbyite Y₂O₃(111), with 3.1 bridging F per nm²", "note": "1s of C in CHO2, bonded to H and 2 O; counted from free HCOOH's C bonded to H and 2 O; its own record has a doubt; its sort is unchecked against measurements. Its energy was slow to settle, probably as electrons drifted into a level that the hole pulls down, so every functional's value may include some or all of that transfer.", "r²SCAN": -2.27, "HSE06": -2.08, "PBEsol": -2.28}, {"member": "fluorinated bixbyite In₂O₃(111), with 3.4 bridging F per nm²", "note": "1s of C in CHO2, bonded to H and 2 O; counted from free HCOOH's C bonded to H and 2 O; its own record has a doubt; its sort is unchecked against measurements. Its energy was slow to settle, probably as electrons drifted into a level that the hole pulls down, so every functional's value may include some or all of that transfer.", "r²SCAN": -1.44, "HSE06": -1.35, "PBEsol": -1.51}]}, {"quantity": "shift from the substrate's own line, of a surface atom that the species has changed, in eV", "methods_and_checks": ["Plane-wave PAW DFT in VASP 6.6.1, as the difference of total energies with and without a core hole, corrected on a surface for the hole's periodic images. Each functional takes the same structure, which r²SCAN+rVV10 in our DFT code relaxed, mostly from a learned potential's proposal. Each element's binding energies are tied to one measured line, so the functionals' agreement on their size shows little, and it's their changes between members that test them. The runs have a frozen core, and on our test molecules r²SCAN's 2p shifts of Al, Si, P and S were on average 6 to 7% larger than all-electron PySCF's, by up to 0.6 eV, and some metals' were off by as large a share or more. A small shift whose initial- and final-state parts nearly cancel can be off by a larger one. A member with unlike atoms of an element gives the sort that its note names. Unless the quantity names an element, that atom can be of another element from one member to the next, as the one that binds comes first. Outside metals each face has its own zero, its vacuum level, so a change of binding energy between faces includes that of their potentials, and spectra wouldn't show it as it stands. Members can differ in their site and coverage, and their own records have the known errors."], "members": [{"member": "fluorinated wurtzite ZnO(10-10), with 11.9 F per nm²", "note": "2p3/2 of surface Zn bonded to 3 O and F, and to O of the species; its sort is unchecked against measurements", "PBEsol": 0.43}, {"member": "fluorinated bixbyite Y₂O₃(111), with 3.1 bridging F per nm²", "note": "3d5/2 of surface Y bonded to 5 O, and to O of the species; its sort is unchecked against measurements", "r²SCAN": 0.58, "HSE06": 0.61, "PBEsol": 0.54}, {"member": "fluorinated bixbyite In₂O₃(111), with 3.4 bridging F per nm²", "note": "3d5/2 of surface In bonded to 5 O, and to O of the species; its sort is unchecked against measurements", "r²SCAN": 0.38, "HSE06": 0.38, "PBEsol": 0.36}]}]}